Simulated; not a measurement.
{"material": "amorphous SiO₂/largely crystalline HfO₂ with an oxide layer of La", "family": "dipole layers between amorphous silica and largely crystalline hafnia", "design": {"dopant": "La", "codopant": null, "share": 50}, "added_cations_1e14_per_cm2": {"La": 7.26}, "method": "Learned potentials made this structure. NEP89 quenched the two films, and PET-MAD relaxed them, and then, with every mass set to 25 u, melted the middle of the stack at 5000 K, held it at 3200 K for 4.5 ps, cooled it to 1400 K in 9 ps and then to 100 K, and relaxed it. r²SCAN at 500 eV (PAW, Γ point, dipole correction) then relaxed it for up to 12 steps, towards 0.12 eV/Å. Atoms tagged 0 stayed where the potentials put them, and those tagged 2 moved as one body. The undoped stacks' and crystalline oxides' values were calculated beforehand in the DFT code, with the same PAW files. A threshold shift is the vacuum step of a blank, which is the same stack with a layer of HfO₂, less this stack's.", "check_against_measurements": "This method missed its check: for six elements, differences between mean shifts were 0.32 V off, where 0.25 was allowed and predicting no change gives 0.44. That supports a large change's direction, and not its size. The other quantities are unchecked.", "limits": "There is no silicon channel, gate metal or fixed charge, and the layer was put at the interface by hand. The potentials have no explicit long-range electrostatics. PET-MAD's energies favour large dipoles more than r²SCAN's do, so it probably exaggerates differences between layers. The slab's free faces can set its gap. The melt's height is fixed by an assumed volume for each oxide, which the added thickness mostly repeats.", "note": "This is one small glass. Its step scatters from glass to glass by 0.6 to 1.2 V, depending on the layer, so only the mean of many is a prediction. A state's shares are as the DFT code divides it among the atoms, and another division would give other shares.", "zero_of_the_shifts": "The blank only adds HfO₂ to HfO₂, which should shift nothing, yet its vacuum step lies 0.26 ± 0.05 V from that of the stack with no layer, for an unknown cause. So the zero of these shifts is unsure by about that much, and those from the blank were mostly more negative than the measured ones.", "threshold_shift_of_all_cells_V": {"mean": -0.573, "standard_error": 0.06, "cells": 127, "mean_from_the_stack_with_no_layer": -0.309}, "r2SCAN": {"vacuum_step_hafnia_less_silica_eV": -1.128, "slab_gap_eV": 4.431, "highest_filled_state_shares": {"O": 0.94, "Si": 0.02, "Hf": 0.01, "La": 0.03}, "lowest_empty_state_shares": {"O": 0.4, "Si": 0.0, "Hf": 0.6, "La": 0.0}, "threshold_shift_V": 0.58, "largest_force_left_eV_per_angstrom": 0.231, "dopants": {"La": {"effective_coordination_number": 5.29, "oxygen_bond_angstrom": 2.422, "share_of_its_oxygens_on_Si": 0.64, "share_of_its_oxygens_on_Hf": 0.56}}, "Si_O_Si_bridges": 36, "oxygens_on_one_Si": 24, "O_O_bonds": 0}, "structure_from_the_learned_potentials": {"cell_angstrom": [10.5, 10.5, 30.0], "elements": "O O Si Si O O O O O Si O O O Si Si Si O O Si O Si O O Si O Si O Si O O O O O O O Si Si O Si O Si Si Si O O O Si Si O Si O O O O Si O O Si O O O O O O Si O O O O O Si O Hf O O O O Hf Hf Hf O O O O O Hf O Hf O Hf O O O O Hf Hf O O Hf O O O Hf Hf Hf O O O O Hf O O Hf O O Hf Hf O O O O O O O O Hf O Hf O O O O Hf O O O Hf Hf O Hf O O Hf O O La O O O La O O La La O O O O La O La O La La", "tags": "01011100010100111110101100111011011000000010000101000001101110110101001122121222111121212111222212121112122211222112112212211112111212212221121211111111111111111111", "positions_angstrom": [[4.548, 9.423, 6.459], [9.657, 3.46, 9.667], [1.286, 8.733, 9.068], [9.078, 2.866, 11.087], [3.968, 9.2, 16.136], [2.787, 0.983, 15.238], [8.358, 1.677, 8.629], [8.595, 7.397, 7.923], [8.01, 4.345, 7.734], [4.673, 6.573, 10.43], [7.079, 8.586, 5.97], [7.166, 9.214, 15.66], [4.397, 6.359, 8.846], [4.321, 5.8, 7.35], [7.696, 5.667, 11.308], [4.115, 0.032, 15.24], [8.898, 8.969, 10.155], [8.874, 1.248, 11.115], [8.321, 10.329, 15.701], [0.946, 1.65, 8.611], [9.322, 7.547, 9.382], [2.76, 8.645, 8.381], [6.15, 1.276, 9.96], [0.398, 4.059, 13.367], [8.089, 6.135, 5.743], [7.242, 4.876, 6.39], [9.837, 9.641, 12.499], [2.35, 2.03, 9.485], [4.633, 8.062, 10.93], [6.336, 0.711, 5.487], [8.681, 6.267, 10.157], [6.067, 5.733, 10.844], [6.229, 2.314, 7.527], [3.474, 5.561, 15.03], [3.464, 3.527, 12.267], [0.662, 1.818, 7.001], [0.393, 9.435, 6.394], [3.767, 2.085, 8.461], [6.037, 2.273, 5.929], [2.039, 2.406, 6.425], [8.977, 3.139, 8.198], [6.831, 1.205, 8.527], [8.74, 10.093, 11.416], [0.237, 0.528, 6.094], [6.647, 10.227, 7.906], [4.456, 2.57, 5.788], [3.451, 2.866, 7.044], [9.387, 5.277, 15.801], [1.895, 8.942, 5.952], [2.492, 4.468, 11.391], [9.952, 2.892, 6.916], [6.951, 3.549, 5.418], [3.434, 4.455, 7.326], [9.718, 8.455, 5.8], [8.378, 7.651, 6.335], [2.155, 3.589, 10.043], [2.932, 1.16, 10.677], [3.227, 8.516, 6.807], [9.688, 3.867, 16.568], [3.407, 5.745, 11.049], [5.354, 1.071, 15.464], [3.613, 6.975, 6.479], [4.561, 6.562, 17.041], [5.29, 4.011, 16.145], [6.135, 9.835, 6.409], [7.76, 3.929, 11.274], [0.512, 7.299, 9.245], [1.287, 3.129, 14.325], [0.296, 9.447, 8.007], [5.799, 5.492, 6.784], [4.145, 5.097, 16.475], [1.396, 9.354, 10.509], [1.508, 0.124, 23.053], [5.342, 8.878, 22.574], [9.209, 7.017, 20.449], [0.139, 0.128, 24.526], [9.866, 6.826, 16.152], [9.344, 1.874, 24.153], [1.507, 7.124, 23.052], [9.344, 8.873, 24.156], [8.982, 8.796, 18.304], [9.759, 9.574, 15.464], [3.72, 8.302, 19.493], [1.117, 10.309, 17.11], [5.388, 7.127, 24.532], [5.328, 8.971, 20.462], [8.199, 0.124, 24.581], [5.557, 5.37, 20.302], [2.619, 1.874, 22.769], [0.1, 8.579, 17.104], [3.604, 5.395, 19.752], [6.321, 9.118, 18.705], [0.14, 7.127, 24.526], [8.199, 3.625, 24.58], [4.092, 8.873, 24.157], [6.756, 7.124, 23.058], [6.58, 5.292, 18.625], [0.092, 5.38, 22.568], [3.008, 7.518, 15.538], [7.867, 1.875, 22.769], [1.288, 7.091, 20.95], [0.992, 8.63, 19.036], [6.414, 0.506, 13.591], [1.507, 3.624, 23.052], [2.365, 3.742, 19.076], [8.199, 7.124, 24.582], [5.388, 0.126, 24.53], [7.868, 5.375, 22.768], [4.211, 0.154, 20.569], [5.431, 1.78, 20.438], [7.87, 8.874, 22.77], [5.388, 3.626, 24.532], [4.091, 5.374, 24.158], [9.967, 3.157, 12.402], [1.316, 3.601, 20.938], [4.092, 1.873, 24.158], [7.756, 10.496, 18.871], [6.641, 1.7, 18.819], [0.093, 8.879, 22.569], [5.341, 5.379, 22.574], [6.245, 7.144, 20.903], [0.139, 3.626, 24.524], [2.947, 3.625, 24.58], [6.717, 0.07, 20.887], [1.072, 2.148, 18.707], [10.47, 1.938, 20.459], [6.268, 3.617, 20.944], [6.757, 0.123, 23.058], [8.498, 0.761, 17.077], [9.285, 3.555, 20.182], [3.853, 2.48, 19.422], [2.947, 0.124, 24.58], [2.311, 6.963, 19.162], [0.092, 1.879, 22.567], [2.621, 8.875, 22.766], [9.304, 0.208, 20.155], [9.344, 5.374, 24.154], [6.756, 3.625, 23.058], [5.341, 1.88, 22.574], [10.217, 5.298, 20.525], [1.238, 0.204, 20.902], [2.946, 7.124, 24.579], [10.177, 8.739, 20.492], [2.619, 5.375, 22.767], [1.244, 4.979, 12.298], [9.949, 7.73, 13.551], [7.26, 9.99, 12.109], [7.774, 5.436, 15.963], [8.12, 6.39, 12.648], [0.47, 1.671, 16.044], [4.541, 10.023, 13.713], [1.816, 8.042, 14.122], [6.882, 7.33, 17.174], [3.858, 2.966, 14.42], [5.718, 2.173, 12.892], [2.962, 4.261, 17.232], [10.037, 5.123, 14.272], [0.958, 5.354, 18.957], [5.323, 3.064, 10.829], [8.122, 0.972, 14.566], [2.568, 0.073, 18.966], [1.858, 7.36, 17.119], [7.269, 3.444, 17.269], [3.195, 9.593, 11.722]]}, "structure_after_r2SCAN": {"cell_angstrom": [10.5, 10.5, 30.0], "elements": "O O Si Si O O O O O Si O O O Si Si Si O O Si O Si O O Si O Si O Si O O O O O O O Si Si O Si O Si Si Si O O O Si Si O Si O O O O Si O O Si O O O O O O Si O O O O O Si O Hf O O O O Hf Hf Hf O O O O O Hf O Hf O Hf O O O O Hf Hf O O Hf O O O Hf Hf Hf O O O O Hf O O Hf O O Hf Hf O O O O O O O O Hf O Hf O O O O Hf O O O Hf Hf O Hf O O Hf O O La O O O La O O La La O O O O La O La O La La", "tags": "01011100010100111110101100111011011000000010000101000001101110110101001122121222111121212111222212121112122211222112112212211112111212212221121211111111111111111111", "positions_angstrom": [[4.548, 9.423, 6.459], [9.685, 3.406, 9.657], [1.286, 8.733, 9.068], [9.112, 2.719, 11.042], [3.817, 8.829, 16.132], [2.645, 0.56, 15.092], [8.358, 1.677, 8.629], [8.595, 7.397, 7.923], [8.01, 4.345, 7.734], [4.752, 6.483, 10.413], [7.079, 8.586, 5.97], [7.116, 8.815, 15.533], [4.397, 6.359, 8.846], [4.321, 5.8, 7.35], [7.7, 5.503, 11.258], [3.958, -0.398, 15.162], [8.898, 8.907, 10.113], [8.877, 1.103, 11.089], [8.267, 9.924, 15.69], [0.946, 1.65, 8.611], [9.322, 7.489, 9.381], [2.76, 8.645, 8.381], [6.101, 1.168, 9.936], [0.45, 3.838, 13.351], [8.089, 6.135, 5.743], [7.242, 4.876, 6.39], [9.758, 9.411, 12.505], [2.341, 2.121, 9.468], [4.95, 7.966, 10.857], [6.336, 0.711, 5.487], [8.7, 6.193, 10.164], [6.083, 5.529, 10.764], [6.229, 2.314, 7.527], [3.447, 5.14, 14.988], [3.552, 3.572, 12.272], [0.662, 1.818, 7.001], [0.393, 9.435, 6.394], [3.767, 2.085, 8.461], [6.037, 2.273, 5.929], [2.039, 2.406, 6.425], [8.977, 3.139, 8.198], [6.831, 1.205, 8.527], [8.716, 9.955, 11.414], [0.237, 0.528, 6.094], [6.647, 10.227, 7.906], [4.456, 2.57, 5.788], [3.451, 2.866, 7.044], [9.337, 4.79, 15.776], [1.895, 8.942, 5.952], [2.55, 4.496, 11.417], [9.952, 2.892, 6.916], [6.951, 3.549, 5.418], [3.434, 4.455, 7.326], [9.718, 8.455, 5.8], [8.378, 7.651, 6.335], [2.176, 3.675, 10.033], [2.927, 1.308, 10.692], [3.227, 8.516, 6.807], [9.654, 3.351, 16.474], [3.42, 5.818, 11.094], [5.196, 0.634, 15.439], [3.613, 6.975, 6.479], [4.662, 6.106, 16.954], [5.296, 3.546, 15.952], [6.135, 9.835, 6.409], [7.79, 3.774, 11.249], [0.512, 7.299, 9.245], [1.286, 2.827, 14.269], [0.296, 9.447, 8.007], [5.799, 5.492, 6.784], [4.212, 4.658, 16.392], [1.563, 9.34, 10.503], [1.58, -0.451, 23.006], [5.415, 8.304, 22.526], [9.297, 6.469, 20.348], [0.211, -0.447, 24.478], [9.687, 6.294, 16.353], [9.417, 1.299, 24.106], [1.579, 6.549, 23.004], [9.417, 8.298, 24.108], [9.063, 8.345, 18.204], [9.695, 9.172, 15.451], [3.794, 7.74, 19.462], [1.148, 9.828, 17.059], [5.46, 6.552, 24.484], [5.405, 8.396, 20.408], [8.272, -0.451, 24.534], [5.648, 4.794, 20.236], [2.692, 1.299, 22.722], [0.228, 8.06, 16.974], [3.688, 4.827, 19.741], [6.414, 8.554, 18.668], [0.212, 6.552, 24.479], [8.271, 3.05, 24.533], [4.164, 8.298, 24.109], [6.828, 6.55, 23.01], [6.628, 4.704, 18.534], [0.164, 4.805, 22.521], [2.996, 7.056, 15.58], [7.94, 1.3, 22.722], [1.345, 6.544, 20.918], [1.056, 8.08, 18.959], [6.323, 0.085, 13.654], [1.579, 3.05, 23.005], [2.455, 3.186, 19.02], [8.271, 6.548, 24.535], [5.46, -0.449, 24.483], [7.94, 4.8, 22.721], [4.298, -0.413, 20.499], [5.496, 1.226, 20.38], [7.942, 8.299, 22.722], [5.46, 3.051, 24.485], [4.164, 4.799, 24.111], [10.05, 2.996, 12.312], [1.431, 3.018, 20.896], [4.164, 1.298, 24.111], [7.83, 9.954, 18.856], [6.697, 1.161, 18.777], [0.165, 8.304, 22.522], [5.414, 4.804, 22.527], [6.324, 6.565, 20.855], [0.211, 3.051, 24.477], [3.019, 3.05, 24.533], [6.795, -0.494, 20.842], [1.144, 1.613, 18.638], [10.571, 1.384, 20.409], [6.338, 3.052, 20.906], [6.829, -0.452, 23.011], [8.482, 0.319, 17.066], [9.381, 2.992, 20.2], [3.938, 1.912, 19.339], [3.02, -0.451, 24.533], [2.387, 6.396, 19.173], [0.164, 1.304, 22.52], [2.693, 8.3, 22.718], [9.383, -0.326, 20.131], [9.416, 4.799, 24.107], [6.828, 3.05, 23.01], [5.413, 1.305, 22.527], [10.293, 4.747, 20.479], [1.317, -0.374, 20.85], [3.018, 6.549, 24.532], [10.26, 8.209, 20.419], [2.692, 4.8, 22.72], [1.287, 4.878, 12.372], [9.796, 7.477, 13.564], [7.214, 9.824, 12.056], [7.718, 4.866, 15.818], [8.019, 6.165, 12.653], [0.445, 1.182, 15.986], [4.411, 9.563, 13.646], [1.353, 7.636, 14.769], [7.091, 6.773, 17.167], [3.728, 2.584, 14.363], [5.521, 1.684, 12.86], [3.078, 3.805, 17.204], [10.034, 4.83, 14.271], [1.045, 4.779, 18.934], [5.372, 2.947, 10.941], [8.011, 0.632, 14.612], [2.65, -0.492, 18.885], [1.96, 6.769, 17.18], [7.21, 2.822, 17.076], [3.628, 9.716, 11.273]]}, "run_times": ["melt and quench of 2 cells with the learned potential PET-MAD, 64 runs (164 atoms): 2,375 to 5,383 s each on 4 vCPUs (AMD EPYC, Intel Xeon).", "r²SCAN relaxation, 128 runs (164 atoms): 133 to 978 s each on 16 vCPUs (AMD EPYC, Intel Xeon).", "HSE06 single point, 4 runs (164 atoms): 462 to 799 s each on 16 vCPUs (AMD EPYC, Intel Xeon)."]}